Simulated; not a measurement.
{"formula": "Ba2GeAsP", "space_group": "P2_1/m", "property": "plasma frequency and Fermi velocity", "method": {"name": "r²SCAN+rVV10", "program": "The DFT code and BoltzTraP2 26.3.1", "known_error": "In our tests on 28 metals, its plasma frequencies missed the measured ones by 13% in the median and were mostly too high, most of all in the magnets Fe and FeSn, at 1.7 and 2.6 times the measured."}, "notes": ["BoltzTraP2 interpolated the bands from 1397 irreducible k-points. The sums over the Fermi surface are at 300 K, without spin–orbit coupling. The plasma frequency is Drude's, unscreened. All electrons are taken to have one mean free path λ, which isn't calculated. Correlations that make electrons heavier are left out."], "values": {"plasma_frequency_eV": 2.61, "rms_fermi_velocity_1e5_m_per_s": 5.12, "resistivity_times_mean_free_path_1e-16_ohm_m2": 41.0, "lowest_plasma_frequency_eV": 0.9, "highest_plasma_frequency_eV": 4.19, "resistivity_times_mean_free_path_along_best_axis_1e-16_ohm_m2": 17.1, "resistivity_times_mean_free_path_along_worst_axis_1e-16_ohm_m2": 223}, "structure": {"cell": {"a": 7.758, "b": 4.476, "c": 8.81, "beta": 90.69}, "sites": [["Ba", "2e", 0.2428, 0.25, 0.4891], ["Ba", "2e", 0.2419, 0.25, 0.0045], ["Ge", "2e", 0.5844, 0.25, 0.2678], ["As", "2e", 0.8949, 0.25, 0.2486], ["P", "2e", 0.5461, 0.25, 0.7624]], "relaxed_in": "r²SCAN+rVV10", "starting_structure": "a calculated one from the Alexandria database"}, "ground_state": {"method": "r²SCAN+rVV10", "program": "dft", "energy_above_hull_meV_per_atom": 95, "magnetic_order": "none"}, "notes_on_the_results": {"notes": ["The plasma frequency is 4.19 eV along b, 1.44 at 6° from c and 0.90 at 6° from the normal to the bc plane, with a root mean square of 2.61. On their own k-mesh, these sums have 0.30 states per eV and atom at the Fermi level.", "The resistivity times λ is 17.1 × 10⁻¹⁶ Ω m² along b, 97.0 at 4° from c and 223 at 4° from the normal to the bc plane, with a harmonic mean of 41.0."]}, "run_times": {"this_property": ["r²SCAN+rVV10 single point with band energies, 7 runs (10 atoms, 150 k-points): from 14 s (bands at 189 k-points) to 46 s (bands at 1,397 k-points) on 16 vCPUs (AMD EPYC), summing to 2.7 min.", "BoltzTraP2, band interpolation and Boltzmann transport, 4 runs (10 atoms, 4 bands): from 3 s (77 irreducible k-points) to 9 s (1,397 irreducible k-points) on 4 vCPUs (AMD EPYC), summing to 18 s.", "Together these used 44 vCPU-minutes."]}}